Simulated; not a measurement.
{"formula": "CsNbO(P2O7)", "space_group": "P2_1/c", "property": "Bader charges", "method": {"name": "r²SCAN, with Bader's analysis of the density", "program": "our DFT code", "known_error": "In our tests on over 100 crystals, our DFT code's and VASP's mean charges of an element differed by 0.01 e in the median, and by about 0.3 e at most, in perchlorates, where our DFT code's match a calculation with all the electrons."}, "notes": ["Sites are numbered by element in the order of the structure's list, and are given only where an element's atoms differ by 0.05 e or more.", "A Bader charge is not an oxidation state: in a salt it's usually smaller, and in an alloy it also counts how the atoms share the space.", "Our own script averages the atoms' charges, and gives any maximum of the density on a bond between two like atoms of a non-metal or metalloid to those atoms.", "The remaining notes are on the crystal's structure and ground state.", "A real form can lie above another if it is made at high pressure or temperature. DFT can also misrank two forms, as r²SCAN puts rutile above anatase, and hcp Co above bcc.", "In a wide-gap oxide of Ti, V, Nb, Ta, Mo or W, the gap in r²SCAN is typically 0 to 15% below the measured edge of absorption, by our tests."], "caution": "The crystal's structure or ground state is in some doubt; see the notes after the results.", "structure": {"cell": {"a": 4.932, "b": 8.885, "c": 18.805, "beta": 99.81}, "sites": [["Cs", "4e", 0.1589, 0.2123, 0.4405], ["Nb", "4e", 0.3369, 0.0552, 0.1672], ["P", "4e", 0.1271, 0.1214, 0.7428], ["P", "4e", 0.1947, 0.7152, 0.8926], ["O", "4e", 0.0122, 0.1562, 0.1039], ["O", "4e", 0.0337, 0.5915, 0.8373], ["O", "4e", 0.0705, 0.5855, 0.7052], ["O", "4e", 0.2181, 0.2174, 0.2492], ["O", "4e", 0.2825, 0.6369, 0.962], ["O", "4e", 0.3621, 0.0069, 0.7514], ["O", "4e", 0.409, 0.5673, 0.602], ["O", "4e", 0.4278, 0.7279, 0.3549]], "relaxed_in": "r²SCAN", "starting_structure": "a calculated one from the Materials Project"}, "values": {"mean_charges_e": {"Cs": 0.93, "Nb": 2.89, "P": 3.88, "O": -1.45}, "charges_of_unlike_sites_e": {"O1": -1.48, "O2": -1.6, "O3": -1.49, "O4": -1.54, "O5": -1.55, "O6": -1.47, "O7": -0.97, "O8": -1.48}, "mean_basin_volumes_Å3": {"Cs": 37.6, "Nb": 9.3, "P": 2.8, "O": 17.1}}, "ground_state": {"method": "r²SCAN", "program": "our DFT code", "energy_above_hull_meV_per_atom": 15, "magnetic_order": "none"}, "notes_on_the_results": {"notes": ["The basins leave out 7% of the cell, where the density is under 0.001 electrons per bohr³.", "The remaining notes are on the crystal's structure and ground state.", "The crystal lies 15 meV per atom above another structure of this formula, a measured one (COD 1521644) in space group C2/m."]}, "run_times": {"this_property": ["Our DFT code, r²SCAN single point with Bader charges (48 atoms, 48 k-points): 40 s on 16 vCPUs (AMD EPYC)."]}}